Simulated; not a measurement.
{"formula": "MgHgO2", "space_group": "R-3m", "property": "lattice thermal conductivity", "of": {"temperature_K": 300}, "method": {"name": "the phonons' Boltzmann equation with three-phonon, four-phonon and isotope scattering, and wave-like tunnelling between branches, on forces from r²SCAN", "program": "The DFT code, phono3py 4.13 and FourPhonon 1.3, with our own scripts for the force constants", "known_error": "In our test of r²SCAN near 300 K on 44 crystals that are bonded in three dimensions, it lay typically 13% above single crystals' measured values and 50% above polycrystals', and one in ten was off by a factor of 2."}, "notes": ["The crystal is taken as perfectly ordered, and any mixing of its elements on one kind of site, as in a solid solution, would usually lower the conductivity, and greatly if their masses differ widely.", "The conductivity is a mean over directions, for the perfect lattice as it is at 0 K, whether or not that survives to this temperature.", "The force constants were fitted to the forces in 108 randomly displaced supercells, with Born charges found by perturbation theory with r²SCAN.", "The strongest bonds set the cubic forces' share, which says little of a loosely held atom.", "The carriers' medians are weighted by the heat that each mode carries, and that of the free path needn't be the product of the other two. These medians follow whichever modes still carry the heat, so more scattering can raise them.", "Branches are counted from the lowest at each wavevector.", "The phonons' mesh has 3,969 wavevectors, and a listed mode's share of the heat is that of all its equivalent wavevectors together. The modes nearest Γ also stand for the longer waves that the mesh misses, so their shares, and those of the lowest frequencies, depend on the mesh.", "Tunnelling between branches is in the conductivity, and is left out of the shares of the heat and of the medians.", "The grains' walls are taken to scatter every phonon. The values by axis within one grain have the bulk crystal's tunnelling.", "Wavevectors q are in the reciprocal axes of the conventional cell.", "The values leave out spin–orbit coupling.", "The remaining notes are on the crystal's structure and ground state.", "The gap in r²SCAN is typically 20 to 30% too narrow, by our tests.", "With spin–orbit coupling a gap in r²SCAN is usually too narrow, so it needn't be nearer the real one than the gap without."], "caution": "Some of these results are doubtful; see the notes after them.", "values": {"conductivity_W_per_m_K": 22, "conductivity_by_axis_W_per_m_K": {"a": 18, "b": 18, "c": 29}, "isotopically_pure_conductivity_W_per_m_K": 22, "conductivity_in_100_nm_grains_W_per_m_K": 14, "conductivity_by_axis_within_one_100_nm_grain_W_per_m_K": {"a": 13, "b": 13, "c": 16}, "frequency_below_which_heat_is_carried_in_100_nm_grains_cm-1": {"50%": 110, "90%": 270}, "percent_of_heat_by_the_lowest_three_branches_in_100_nm_grains": 52, "lattice_thermal_diffusivity_mm2_per_s": 8.8, "isochoric_heat_capacity_MJ_per_m3_K": 2.48, "heat_carriers": {"median_free_path_nm": 40, "median_speed_km_per_s": 3.9, "median_lifetime_ps": 15, "percent_of_heat_capacity_that_carries_half_the_heat": 4.3}, "frequency_below_which_heat_is_carried_cm-1": {"50%": 87, "90%": 243}, "percent_of_heat_by_frequency_cm-1": {"0 to 50": 28, "50 to 100": 31, "100 to 150": 14, "150 to 200": 10, "200 to 250": 8, "250 to 300": 4, "over 300": 5}, "percent_of_heat_by_branch": {"1": 13, "2": 24, "3": 26, "4": 19, "5": 13, "6": 1, "7 to 12": 3}, "modes_that_carry_the_most_heat": [{"branch": 3, "at": "q = (1/21, 0, 1/3)", "equivalent_wavevectors": 6, "frequency_cm-1": 46, "speed_km_per_s": 6.9, "lifetime_ps": 51, "percent_of_heat": 2.2}, {"branch": 3, "at": "q = (0, 1/21, 1/3)", "equivalent_wavevectors": 6, "frequency_cm-1": 45, "speed_km_per_s": 6.9, "lifetime_ps": 49, "percent_of_heat": 2.1}, {"branch": 2, "at": "q = (1/21, 2/21, 1/3)", "equivalent_wavevectors": 12, "frequency_cm-1": 42, "speed_km_per_s": 4.5, "lifetime_ps": 60, "percent_of_heat": 1.6}, {"branch": 3, "at": "q = (1/21, 1/21, 1/3)", "equivalent_wavevectors": 12, "frequency_cm-1": 49, "speed_km_per_s": 5.4, "lifetime_ps": 33, "percent_of_heat": 1.4}, {"branch": 2, "at": "q = (2/21, 1/21, 1/3)", "equivalent_wavevectors": 12, "frequency_cm-1": 43, "speed_km_per_s": 4.5, "lifetime_ps": 51, "percent_of_heat": 1.4}, {"branch": 2, "at": "q = (1/21, 1/7, 1/3)", "equivalent_wavevectors": 12, "frequency_cm-1": 46, "speed_km_per_s": 4.4, "lifetime_ps": 39, "percent_of_heat": 1.0}, {"branch": 3, "at": "q = (0, 0, 1/3)", "equivalent_wavevectors": 2, "frequency_cm-1": 45, "speed_km_per_s": 7.1, "lifetime_ps": 45, "percent_of_heat": 0.9}, {"branch": 2, "at": "q = (0, 1/7, 1/3)", "equivalent_wavevectors": 6, "frequency_cm-1": 44, "speed_km_per_s": 4.6, "lifetime_ps": 65, "percent_of_heat": 0.9}], "heat_capacity_weighted_anharmonic_linewidth_percent_of_frequency": 2.0, "cubic_forces_at_classical_thermal_displacements_percent_of_harmonic": 17, "four_phonon_percent_of_heat_carrying_phonons_scattering": 8, "tunnelling_percent_of_conductivity": 1}, "structure": {"cell": {"a": 3.199, "c": 18.042}, "sites": [["Mg", "3a", 0, 0, 0], ["Hg", "3b", 0, 0, 0.5], ["O", "6c", 0, 0, 0.3905]], "relaxed_in": "r²SCAN", "starting_structure": "a calculated one, made by putting other elements into a structure from the Materials Project or the Crystallography Open Database and relaxing it with the learned potential PET-OMat"}, "ground_state": {"method": "r²SCAN", "program": "dft", "energy_above_hull_meV_per_atom": 0, "magnetic_order": "none"}, "notes_on_the_results": {"notes": ["The conductivity would be 11% higher without four-phonon scattering, and 5% lower in the relaxation-time approximation.", "Our own correction for the longest sound waves, which phono3py's mesh samples poorly, gives 4% of the conductivity.", "By the fitted force constants, the lowest optical mode at Γ is 135 cm⁻¹, moving the atoms mostly perpendicular to c, with 46% of its kinetic energy on Mg, 33% on O and 22% on Hg; and the lowest mode of the waves that double the cell, at q = (0, 0, 3/2), is 36 cm⁻¹, moving the atoms mostly perpendicular to c, with 57% of its kinetic energy on O and 43% on Mg. Under 40 cm⁻¹ the fit can be off by tens of cm⁻¹, and can hide a weak instability. But a separate calculation by frozen waves gave 22 cm⁻¹ for the lowest mode of the waves that double the cell. So at least one of the two calculations is off there, and the conductivity may be too.", "In its harmonic spectrum, by frozen waves, a mode at Γ or on the zone's boundary is too soft, beside the calculation's noise, to be sure of its frequency or that it's real."]}, "run_times": {"this_property": ["Drawing of randomly displaced supercells: 1 s on 4 vCPUs (Intel Xeon).", "r²SCAN single point, 110 runs: from 5 s (16 atoms, 2×2×2 k-mesh) to 23 s (32 atoms, 18 k-points) on 4 vCPUs (AMD EPYC), summing to 19 min.", "r²SCAN single point, 2 runs (32 atoms, 24 k-points): 10 to 11 s each on 16 vCPUs (AMD EPYC).", "r²SCAN DFPT permittivity and Born charges with their ground state (4 atoms, 338 k-points, further k-points of its own for the field's response): 3 s on one H100 GPU.", "phono3py and FourPhonon, phonon Boltzmann transport with three-phonon scattering and randomly sampled four-phonon processes, after a fit of force constants to given forces (4 atoms, 3,969 three-phonon q-points): 3.2 min on 16 vCPUs (Intel Xeon).", "Together these used 2.2 vCPU-hours and 3 s of an H100."]}}